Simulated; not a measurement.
{"formula": "TiN", "space_group": "Fm-3m", "property": "the elastic constants, and the bulk, shear and Young's moduli, in a hybrid", "method": {"name": "small strains in a hybrid, starting from the crystal as relaxed in HSEsol", "program": "dft", "run_in": "HSEsol", "as_run": ["The DFT code strained the relaxed crystal in HSEsol. Its stresses are corrected for a coarse k-mesh by runs of r²SCAN. r²SCAN has next to no gap there, so that correction is rough."], "in_general": "The crystal is strained slightly along each independent direction, in the hybrid that relaxed it and its own magnetic order. Each cell's atoms are relaxed on a coarse k-mesh, and r²SCAN's change of stress on a fine one corrects for that, except in a magnetic or correlated insulator, or where a strain nearly closes r²SCAN's gap. The moduli are Hill's means at 0 K. The DFT code relaxes the crystal and each strained cell's atoms, and gives the stresses. Our own scripts combine them and fit the constants."}, "caution": "Some of these results are doubtful; see the notes after them.", "structure": {"cell": {"a": 4.18}, "sites": [["Ti", "4a", 0, 0, 0], ["N", "4b", 0.5, 0.5, 0.5]], "relaxed_in": "HSEsol", "starting_structure": "a measured one from the Crystallography Open Database"}, "values": {"bulk_modulus_in_GPa": 331, "shear_modulus_in_GPa": 221, "Young's_modulus_in_GPa": 542}, "notes_on_the_results": {"notes": ["The DFT code strained the relaxed crystal in HSEsol. Its stresses are corrected for a coarse k-mesh by runs of r²SCAN. r²SCAN has next to no gap there, so that correction is rough.", "Elastic constants in GPa (atoms relaxed under strains of about 2%): C₁₁ = 694, C₁₂ = 149, C₄₄ = 192.", "A polycrystal, by Hill's mean: bulk modulus 331 GPa, shear modulus 221 GPa, Young's modulus 542 GPa, Poisson's ratio 0.23.", "With 3,375 k-points on the coarse mesh in place of 2,197, the bulk and shear moduli are 331 and 221 GPa, and single strains' stiffnesses move by up to 2%.", "Held at the hybrid's lattice and not its own, and with its atoms relaxed, r²SCAN gives a bulk modulus of 347 GPa and a shear modulus of 222 GPa."], "on_the_method": {"caveats": ["With 3,375 k-points on the coarse mesh in place of 2,197, the bulk and shear moduli are 331 and 221 GPa, and single strains' stiffnesses move by up to 2%."]}}, "run_times": {"this_calculation": ["r²SCAN relaxation in a fixed cell for the elastic constants (2 atoms, 28×28×28 k-mesh, 1 step): 9 s on 4 vCPUs (Intel Xeon).", "r²SCAN relaxation in a fixed cell for the elastic constants, 2 runs (2 atoms, 28×28×28 k-mesh, 1 step): 7 to 10 s each on 16 vCPUs.", "HSEsol relaxation in a fixed cell for the elastic constants, 2 runs (2 atoms, 13×13×13 k-mesh, 1 step): 84 s to 2.6 min each on 16 vCPUs.", "r²SCAN single point for the elastic constants, 6 runs (2 atoms): from 5 s (13×13×13 k-mesh) to 18 s (28×28×28 k-mesh) on 4 vCPUs (Intel Xeon), summing to 57 s.", "HSEsol single point for the elastic constants, 2 runs (2 atoms, 15×15×15 k-mesh): 2.0 to 4.5 min each on 16 vCPUs (Intel Xeon).", "Together these used 3.0 vCPU-hours."]}}